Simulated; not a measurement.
{"formula": "Gd3NSe3", "space_group": "Pnma", "property": "electric field gradients and quadrupole couplings", "method": {"name": "r²SCAN", "program": "dft", "known_error": "In our tests on 74 crystals, none a known magnet or with a U, 83 quadrupole couplings lay typically 10% from the measured ones, but small ones can be far off, and in four salts with nearly degenerate d orbitals Fe's Mössbauer splittings were mostly 1.6 to 3 times too large."}, "notes": ["The gradients are for atoms at rest. Vzz is the tensor's principal value of largest size. A coupling is the size of eQVzz/h, for the isotope's tabulated quadrupole moment Q (Stone, IAEA, INDC(NDS)-0833, 2021). A site's number counts its element's sites in the structure's order.", "Spin–orbit coupling is left out, which can move the gradients at and beside Gd. In our tests it moved some heavy elements' by next to nothing, and Bi's in Bi₂Se₃ by over half.", "The gradient at Gd1, Gd2 and Gd3 is less sure than the known error says: in our tests on three metals, Gd's was 0.4 to 1.6 times the measured one.", "The gradients are those of the magnetic state, whose order, uneven filling of the orbitals or slight distortion can give a site a gradient or an asymmetry that the structure's symmetry forbids. Where it makes a site's atoms differ, the largest is given. An NQR line leaves out the hyperfine field of that order, which would split it.", "The remaining notes are on the crystal's structure and ground state.", "The gap in r²SCAN is typically 20 to 30% too narrow, by our tests.", "r²SCAN can choose the wrong magnetic order, or give one to a crystal that really has none."], "caution": "The crystal's structure or ground state is in some doubt; see the notes after the results.", "values": {"sites": {"Gd1": {"Vzz_1e21_V_per_m2": -18.0, "asymmetry": 0.73, "isotope": "155Gd", "quadrupole_coupling_size_MHz": 553, "highest_NQR_line_MHz": 300}, "Gd2": {"Vzz_1e21_V_per_m2": -14.7, "asymmetry": 0.01, "isotope": "155Gd", "quadrupole_coupling_size_MHz": 451, "highest_NQR_line_MHz": 226}, "Gd3": {"Vzz_1e21_V_per_m2": -7.63, "asymmetry": 0.46, "isotope": "155Gd", "quadrupole_coupling_size_MHz": 234, "highest_NQR_line_MHz": 121}, "N": {"Vzz_1e21_V_per_m2": -1.09, "asymmetry": 0.27, "Vzz_axis": "towards a neighbouring Gd", "isotope": "14N", "quadrupole_coupling_size_MHz": 0.539, "highest_NQR_line_MHz": 0.441}, "Se1": {"Vzz_1e21_V_per_m2": -1.97, "asymmetry": 0.28}, "Se2": {"Vzz_1e21_V_per_m2": -3.12, "asymmetry": 0.16}, "Se3": {"Vzz_1e21_V_per_m2": -4.86, "asymmetry": 0.65}}}, "structure": {"cell": {"a": 12.657, "b": 4, "c": 13.221}, "sites": [["Gd", "4c", 0.0433, 0.25, 0.1512], ["Gd", "4c", 0.0642, 0.25, 0.6326], ["Gd", "4c", 0.2041, 0.25, 0.8587], ["N", "4c", 0.0375, 0.25, 0.7963], ["Se", "4c", 0.096, 0.25, 0.3958], ["Se", "4c", 0.2768, 0.25, 0.1878], ["Se", "4c", 0.3708, 0.25, 0.4944]], "relaxed_in": "r²SCAN", "starting_structure": "a calculated one from the Materials Project"}, "ground_state": {"method": "r²SCAN", "program": "dft", "energy_above_hull_meV_per_atom": 0, "magnetic_order": "ferrimagnetic", "kind_of_order_is_decided_in_this_method": false}, "notes_on_the_results": {"notes": ["By Löwdin's projections, N's p orbital along the axis of Vzz holds 1.40 electrons, and the two across it 1.38 each on average. These counts move charge from anions to cations, so they compare only between sites with like neighbours, and to about 0.03 electron. In our tests an imbalance of under 0.2 electron followed the gradient poorly.", "The remaining notes are on the crystal's structure and ground state.", "Learned potentials relaxed some other structures of this formula and put them higher, and DFT didn't calculate them, so one may still be lower.", "The magnetic order is undecided, since the lowest states are too close to rank with confidence.", "The gap depends on the order: in r²SCAN and on the same k-points, another state, with opposed spins and no net moment, has a gap that is 0.07 eV wider."]}, "run_times": {"this_property": ["r²SCAN single point with electric field gradients (28 atoms, 81 k-points, spin-polarised): 83 s on 16 vCPUs (AMD EPYC).", "r²SCAN single point (28 atoms, 81 k-points, spin-polarised): 2.7 min on 16 vCPUs (AMD EPYC).", "Together these used 66 vCPU-minutes."]}}